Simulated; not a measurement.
{"property": "capture of carriers at a defect's level", "host": "Hf₀.₅Zr₀.₅O₂ in hafnia's polar orthorhombic form, with Hf and Zr in alternate (001) planes", "formula": "HfZrO4", "space_group": "Pc", "defect": "La on a site of Hf next to an interstitial H", "symbol": "La_Hf–H_i", "level": "(-1/-2)", "method": "Every value is calculated by DFT, and not measured, in our plane-wave PAW DFT code. Each is under its method's name: the screened hybrid HSE06; DD-r²SCAN, which is r²SCAN with a share of 1/ε∞ = 0.205 of unscreened exact exchange; the middle-range hybrid HISS; or plain r²SCAN, whose gap is too narrow. The cell has 144 sites, on r²SCAN's lattice, with one mean-value k-point and smooth cutoffs centred on 510 eV (HSE06 and HISS) and 540 eV (DD-r²SCAN and r²SCAN). Each charge's start came from a search of many sites, shapes and spins in r²SCAN and HSE06, on an earlier build. HSE06 relaxed those starts. To find two states that a downhill path joins, one charge's structure is then given the other charge and relaxed. Each method relaxed both states at those spins, and followed each along the line through the minima, with closed shells kept unpolarised. Lower electronic states were searched for at both minima's structures, and not at the other points. The points take a looser SCF tolerance than the default, which moved a test's energy by under 0.2 meV. Where the carrier leaves its orbital on the defect, the difference of the two curves is extended as a straight line. Levels have Kumagai and Oba's correction (Phys. Rev. B 89, 195205), and count from that method's own band edges. The ions beyond the cell are added, as a second vibration that a point charge displaces, to the relaxation energies, Huang–Rhys factors, light, barriers and cross-sections. Cross-sections follow Alkauskas, Yan and Van de Walle (Phys. Rev. B 90, 075202), on each method's anharmonic curves. All take HSE06's electron–phonon coupling with the bands within 26 meV of the edge, uncorrected for the cell's charge, and a point charge's Sommerfeld factor at HSE06's harmonic mean mass. That analysis is by our own code. There is no spin–orbit coupling, dispersion term, vibrational entropy or narrowing of the gap by vibrations.", "lab_check": {"result": "This kind missed most of the marks that were set before it was compared with measurements. Only its levels passed. The figures are HSE06's, mostly for Si, Ge and GaN, and no gate oxide or silicon nitride was checked.", "levels": "Passed in HSE06 and DD-r²SCAN, and missed in the other two. 55 of 57 were found, and missed by 0.13 eV on average (10% of the gap), and by up to 0.67. DD-r²SCAN's missed by 0.13, HISS's by 0.18 and r²SCAN's by 0.28. Differences within a host missed by 0.14 eV, which is 90% of their mean size, though those over 0.2 eV had the right sign in 93% of pairs. The only three in oxides (Ga₂O₃ and ZnO) were all about 0.4 eV too shallow (34 to 71% of their depth). HSE06's gaps of GaN and AlN are 8% too narrow, and the other hybrids' 5 to 16% too wide. Oxides' gaps may be further off.", "relaxation_energies": "Missed. 20 were too large by 0.17 eV on average (53% of the measured mean), as an offset and not a factor, and the other hybrids' were larger still. In GaN about 0.07 eV of that comes from how the measured ones are defined. Changes within a host were good to 28%, and those over 0.1 eV had the right sign in 96% of pairs. Ten phonon energies were 37% too low, largely as they leave out the ions beyond the cell.", "light": "Missed. All 16 energies were too low, by 0.45 eV on average (17%; DD-r²SCAN's missed by 12% and HISS's by 11%) and by up to 1.3 in ZnO, though changes over 0.2 eV within a host all had the right sign. Ten widths in GaN were within 11% on average, but their order was unreliable.", "cross_sections": "Missed badly. 30 of 44 got a value. The 16 that release under three times their relaxation energy were off by a median factor of 10, and by up to 10⁵. The other 14 were off by a median factor of about 6,000, and by up to 10¹⁰ or more, nearly all too low, as were all 7 at attractive centres.", "barriers": "Missed. The cross-sections' own had a value for only 11, which missed by 0.02 eV on average, or as much as their size. Of the 16 classical barriers on the curves, 8 were under 0.1 eV, and the rest were 0.12 to 2.3 eV. So a high barrier or a small cross-section here doesn't show that the real capture is slow."}, "known_error": "A random sample, of 69 levels of 25 defects, was repeated in HSE06 in a cell about twice as large, at one k-point. In gaps over 2 eV the levels moved by 0.3% of the gap on average, the relaxation energies by 1.5% of their mean and the barriers by 5% of theirs. In narrower gaps those were 1.3%, 7% and 27%, the last mostly in a few cases. Cross-sections typically moved under twofold, but at worst by over 10⁵ (in Ge). By the later, fuller set of those repeats, about one in nine distances between the minima, and one in seven Huang–Rhys factors, moved by 10% or more. Searching 26 crossings in all coordinates changed their barriers by about 20% of their mean, and lowered 5 by over 0.1 eV. In a small cell, VASP's HSE06 repeated 172 sums of the two relaxation energies to 0.3% of their mean in the wider gaps, and to 0.5% in the narrower. In one more it ended in another electronic state, and was 55% higher. A barrier that rests on an extended curve is rough. Searching 61 defects again, with three times the random moves, found a lower state at 7 of their 183 stable charges (4%).", "definitions": "Q is the mass-weighted distance along the straight line from the higher charge's minimum (x = 0) to the lower's (x = 1). A charge's relaxation energy is its energy at the other's structure above its own minimum. Its phonon energy is from the cell's curvature along Q about that minimum, and its Huang–Rhys factor counts the phonons in its relaxation. A barrier on the curves is the least classical energy at which the two states meet, with the carrier at its band's edge. Tunnelling or a crossing off the line can make a real activation energy far lower, and a repulsive centre's field adds to it. Marcus's is (released − λ)²/4λ, for the mean relaxation energy λ, where the two are within twofold. A capture is inverted if it releases more than the final charge's relaxation energy. Light's energies are vertical ones, between the level and that band's edge. They're given where they lie in the gap and both charges keep the carrier on the defect, and don't show that it glows. A width is at half height, for a Gaussian. It takes one vibration along the line for all those in the cell, and so is narrower than they would give wherever soft and stiff ones both take part. A cross-section is for direct capture by many phonons alone, into one final structure, and is the coefficient over √(3kT/m), with the density-of-states mass. It leaves out capture through excited or hydrogen-like states, other vibrations, Auger capture and light, so a real one can be far larger. The carrier is taken to be in its band, though many oxides trap holes by themselves. A host's atom between the sites, with an empty site beside it, has sometimes just swung aside by about 1 Å, with its bonds whole. A small v is a vacancy.", "notes_with_values_in_HSE06_unless_they_name_another_method": ["In this host HSE06 traps a hole with no defect, about 0.35 eV from its band's edge. So a defect binds one only by as much as its level is deeper than that.", "Some of these results are doubtful; see the notes after them."], "band_gap_eV": {"HSE06": 5.62, "DD-r²SCAN": 6.33, "HISS": 6.49, "r²SCAN": 4.47}, "level_above_valence_band_eV": {"HSE06": 2.79, "DD-r²SCAN": 3.09, "HISS": 3.34, "r²SCAN": 1.98}, "distance_between_the_minima_u½Å": {"HSE06": 6.91, "DD-r²SCAN": 6.95, "HISS": 6.95, "r²SCAN": 6.92}, "longest_move_of_an_atom_Å": {"HSE06": 0.7, "DD-r²SCAN": 0.69, "HISS": 0.71, "r²SCAN": 0.68}, "part_of_each_relaxation_energy_from_ions_beyond_the_cell_eV": 0.29, "states": [{"charge": -1, "net_spin_μB": 1, "structure_in_HSE06": "One La lies on a 7-fold site of Hf, with 8 O at 2.23 to 2.96 Å and 1 H at 2.47 Å. One H lies between the sites, with 1 O at 1.01 Å. Those two atoms are 2.47 Å apart.", "relaxation_energy_eV": {"HSE06": 2.04, "DD-r²SCAN": 2.05, "HISS": 2.27, "r²SCAN": 1.73}}, {"charge": -2, "net_spin_μB": 0, "structure_in_HSE06": "One La lies on a 7-fold site of Hf, with 8 O at 2.24 to 3.03 Å and 1 H at 2.33 Å. One H lies between the sites, with 1 Zr at 1.98 Å, 1 Hf at 2.14 Å, 2 O at 2.17 to 2.20 Å and 1 La at 2.33 Å. Those two atoms are 2.33 Å apart. Of the host's other atoms, these have drawn together: O–Zr from 3.23 to 2.55 Å.", "relaxation_energy_eV": {"HSE06": 3.28, "DD-r²SCAN": 3.49, "HISS": 3.68}}], "electron_capture": {"reaction": "La_Hf–H_i(-1) + e⁻ → La_Hf–H_i(-2)", "centre": "repulsive", "energy_released_eV": {"HSE06": 2.83, "DD-r²SCAN": 3.24, "HISS": 3.16, "r²SCAN": 2.49}, "Marcus's_barrier_eV": {"HSE06": 0.0, "DD-r²SCAN": 0.02, "HISS": 0.0}, "absorbed_light_that_frees_the_carrier_eV": {"HSE06": 4.87, "DD-r²SCAN": 5.29, "HISS": 5.43, "r²SCAN": 4.21}}, "hole_capture": {"reaction": "La_Hf–H_i(-2) + h⁺ → La_Hf–H_i(-1)", "centre": "attractive", "energy_released_eV": {"HSE06": 2.79, "DD-r²SCAN": 3.09, "HISS": 3.34, "r²SCAN": 1.98}, "Marcus's_barrier_eV": {"HSE06": 0.0, "DD-r²SCAN": 0.01, "HISS": 0.01}, "emitted_light_eV": {"HSE06": 0.75, "DD-r²SCAN": 1.04, "HISS": 1.07, "r²SCAN": 0.25}}, "agreement_between_methods": {"the_level_lies": {"in the gap's lower half": "HSE06, DD-r²SCAN and r²SCAN", "in the gap's upper half": "HISS"}, "the_electron's_capture_is": {"not inverted": "HSE06, DD-r²SCAN and HISS"}, "the_hole's_capture_is": {"inverted": "HSE06, DD-r²SCAN and HISS"}}, "atoms_in_HSE06": {"orbital_that_takes_the_carrier": "By Löwdin's projections at x = 0.67 and one k-point, which can make like atoms differ, it has 29% on H1 (mostly s), 27% on O1 (mostly p) and 12% on Zr2 (mostly d), and 1% on the half of the atoms that is furthest from the defect.", "bonds_and_near_distances_that_change_most_Å_from_-1_to_-2": ["O1–H1 1.011 → 2.196", "O1–Zr4 3.326 → 2.555", "Zr2–H1 2.642 → 1.977", "O11–Hf1 2.248 → 2.636", "Hf1–H1 2.421 → 2.139", "O12–Hf1 2.120 → 2.277"], "columns": "atom | place at x = 0, in Å from the defect's middle | move to x = 1, in Å | moments at x = 0 and 1, in μB | Bader charges likewise", "nearest_atoms": ["La1 | -1.21 -0.22 0.08 | 0.12 0.07 -0.01 | 0.08 0.00 | 2.14 2.15", "H1 | 1.21 0.22 -0.08 | -0.07 0.02 0.70 | 0.08 0.00 | 0.42 -0.55", "O1 | 0.85 0.84 -0.80 | -0.32 0.35 -0.47 | 0.08 0.00 | -1.31 -1.36", "O2 | -2.04 1.63 -0.86 | -0.07 -0.02 -0.01 | 0.00 0.00 | -1.36 -1.36", "O3 | -2.63 -1.42 1.40 | 0.05 0.04 -0.02 | 0.00 0.00 | -1.37 -1.37", "O4 | 2.63 -1.19 -1.27 | -0.01 0.00 0.00 | 0.01 0.00 | -1.40 -1.40", "O5 | -0.51 0.77 2.10 | -0.06 -0.05 0.13 | 0.01 0.00 | -1.35 -1.35", "O6 | 2.11 1.47 1.78 | -0.01 0.09 0.28 | 0.02 0.00 | -1.38 -1.36", "Hf1 | 1.64 2.60 0.03 | -0.06 -0.33 0.08 | 0.02 0.00 | 2.76 2.73", "O7 | 0.09 -1.70 -1.34 | 0.00 0.03 0.00 | 0.01 0.00 | -1.39 -1.39", "O8 | -2.81 -1.41 -1.32 | 0.04 0.04 0.00 | 0.00 0.00 | -1.38 -1.38", "O9 | 0.13 -1.87 1.40 | 0.04 0.05 -0.02 | 0.04 0.00 | -1.39 -1.37", "O10 | 3.36 1.49 -0.69 | -0.07 -0.11 0.01 | 0.00 0.00 | -1.38 -1.38", "Zr1 | 1.25 -0.32 -2.64 | -0.04 0.09 0.03 | 0.02 0.00 | 2.72 2.73", "Zr2 | 1.21 -0.30 2.51 | 0.01 0.04 0.02 | 0.38 0.00 | 2.44 2.65", "Hf2 | 1.54 -2.58 0.02 | 0.00 0.00 -0.02 | 0.07 0.00 | 2.74 2.77", "Zr3 | -1.42 -2.68 2.59 | 0.01 0.02 -0.02 | 0.02 0.00 | 2.72 2.73", "O11 | -0.01 3.41 -1.26 | -0.16 0.21 -0.06 | 0.00 0.00 | -1.40 -1.36", "Zr4 | -1.44 2.46 -2.59 | 0.11 -0.06 0.05 | 0.00 0.00 | 2.72 2.73", "O12 | 2.82 3.85 1.27 | -0.01 -0.06 0.00 | 0.00 0.00 | -1.39 -1.39"]}, "host_crystal": {"primitive_cell_Å": ["0.0000 5.0511 0.0000", "-0.0077 0.0000 5.0781", "5.2654 0.0000 -0.0080"], "supercell_matrix": [[-2, 1, -1], [1, -2, -1], [-1, -2, 1]], "nearest_image_Å": 12.5, "means_over_directions_in_r²SCAN": {"optical_permittivity": 4.88, "static_permittivity": 23.6, "mean_longitudinal_optical_phonon_meV": 83}, "masses_of_one_band_and_valley_in_HSE06": {"electron": {"density_of_states": 1.8, "harmonic_mean": 1.8}, "hole": {"density_of_states": 2.5, "harmonic_mean": 1.7}}}, "notes_on_the_results": {"notes_with_values_in_HSE06_unless_they_name_another_method": ["La_Hf–H_i(-1) is never the lowest charge (a negative U), by at least 1.45 eV: 0 and -2 are equal at 3.86 eV from the valence band's edge.", "This La_Hf–H_i(-2) lies 0.38 eV above the lowest that was found at that charge, and so is metastable. The level between the two charges' lowest states is at 2.41 eV from the valence band's edge.", "At the other charge's structure La_Hf–H_i(-2) has a lower electronic state than the one whose values are given: by 0.06 eV in DD-r²SCAN (net spin 0 μB) and 0.08 eV in HISS (net spin 0 μB).", "In HSE06, DD-r²SCAN, HISS and r²SCAN the two states didn't keep one localised orbital and their own minima along the line, so there are no curves."]}, "run_times": ["HSE06 relaxation and search for lower electronic states in our DFT code, 4 runs (145 atoms): 28 to 40 s each on one H100.", "HSE06 in our DFT code: both charges' relaxations, the points of both curves, and the searches for lower electronic states (145 atoms): 293 s on one H100.", "HSE06 relaxation of the perfect supercell, and band edges in the primitive cell, in our DFT code (144 atoms): 24 s on one H200.", "HSE06 electron–phonon couplings with the band edges in our DFT code (145 atoms): 62 s on one H100.", "DD-r²SCAN in our DFT code: both charges' relaxations, the points of both curves, and the searches for lower electronic states (145 atoms): 268 s on one H100.", "DD-r²SCAN relaxation of the perfect supercell, and band edges in the primitive cell, in our DFT code (144 atoms): 24 s on one H200.", "HISS in our DFT code: both charges' relaxations, the points of both curves, and the searches for lower electronic states (145 atoms): 362 s on one H100.", "HISS relaxation of the perfect supercell, and band edges in the primitive cell, in our DFT code (144 atoms): 34 s on one H200.", "r²SCAN in our DFT code: both charges' relaxations, the points of both curves, and the searches for lower electronic states (145 atoms): 1,242 s on 32 vCPUs (AMD EPYC 9755).", "r²SCAN relaxation of the perfect supercell, and band edges in the primitive cell, in our DFT code (144 atoms): 17 s on 32 vCPUs (AMD EPYC)."]}